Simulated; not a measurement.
{"formula": "Rb2NaUSe4", "space_group": "P2/m", "property": "refractive index and optical absorption", "method": {"name": "r²SCAN+rVV10 by independent particles, moved to HSE06's gap, without excitons, local fields, phonons or spin–orbit coupling", "program": "dft", "known_error": "We have no test on magnets, and in our tests on 54 other crystals with direct gaps over 1.2 eV, it missed the refractive index measured below the gap by 3% on average."}, "notes": ["In a magnet one shift for all transitions is crude, and those within an ion's own shell, which colour many such crystals, are missing. With uranium, spin–orbit coupling could lower the edge by anything from almost nothing to about 1.2 eV, and no value from this spectrum is corrected for that. If p, d or f levels of uranium form a band edge, spin–orbit coupling mixes them, which can brighten a weak or forbidden transition, though not one that parity forbids, and can shrink the spread between polarisations. r²SCAN+rVV10 misplaces the f levels of uranium, so the transitions from or to them are unreliable.", "Spin–orbit coupling, which is left out, splits a partly filled f shell, and may change the gap and this spectrum markedly.", "The onsets share the error of HSE06's gap. We have no test on such magnets, and in our tests on four magnetic dioxides of actinides HSE06 missed the measured gap by 0.3 eV on average.", "The remaining notes are on the crystal's structure and ground state.", "A partly filled 5f shell has several states in r²SCAN, and a calculation can end in one that is up to 0.1 eV per atom above the lowest, with another gap and another ranking of the magnetic orders.", "The ground state's moments on uranium are the spins alone, without the orbital moments that spin–orbit coupling brings. The real moments on uranium, and their order, may be quite different, or they may vanish.", "r²SCAN puts the filled 5f levels of uranium too high and the empty ones too low, so the real gap may be much wider than r²SCAN's.", "With spin–orbit coupling a gap in r²SCAN+rVV10 is usually too narrow, so it needn't be nearer the real one than the gap without.", "r²SCAN+rVV10 can choose the wrong magnetic order, or give one to a crystal that really has none."], "caution": "Some of these results are doubtful; see the notes after them.", "values": {"refractive_index_at_long_wavelengths": 2.3, "electronic_permittivity": 5.28, "refractive_index_at_589_nm": 2.56, "refractive_index_at_589_nm_by_polarisation": {"at 53° from c": 2.29, "at 36° from a": 2.61, "along b": 2.76}, "birefringence_at_long_wavelengths": 0.293, "birefringence_at_589_nm": 0.471, "abbe_number": null, "onset_of_direct_absorption_at_1_per_μm_eV": 1.89, "onset_above_band_gap_eV": 0.1, "onset_of_direct_absorption_at_10_per_μm_eV": 2.53, "direct_absorption_at_589_nm_per_μm": 1.6, "efficiency_of_an_ideal_solar_cell_0.5_μm_thick_by_direct_absorption_percent": 22.7}, "structure": {"cell": {"a": 7.338, "b": 4.305, "c": 8.144, "beta": 107.28}, "sites": [["Rb", "1a", 0, 0, 0], ["Rb", "1e", 0.5, 0.5, 0], ["Na", "1f", 0, 0.5, 0.5], ["U", "1g", 0.5, 0, 0.5], ["Se", "2m", 0.2646, 0, 0.6952], ["Se", "2n", 0.287, 0.5, 0.3072]], "relaxed_in": "r²SCAN+rVV10", "starting_structure": "a calculated one from the Alexandria database"}, "ground_state": {"method": "r²SCAN+rVV10", "program": "dft", "energy_above_hull_meV_per_atom": 16, "magnetic_order": "antiferromagnetic"}, "notes_on_the_results": {"notes": ["Every transition is moved up by 0.77 eV, which makes the least direct gap 1.79 eV, as in HSE06. That is also its band gap.", "The transition across r²SCAN+rVV10's least direct gap is weak: its Kane energy 2|p|²/m is 0.02 eV, as a mean over polarisations. That is summed over the 2 transitions within about 0.03 eV of the lowest. The first transition at that point whose mean Kane energy is 1 eV or more lies 2.37 eV higher.", "Some polarisation reaches 1 per μm at 1.84 eV, and at 2.35 eV all of them do, a spread of 0.51 eV. The first polarisation lies at 32° from c and the last at 44° from c, 76° apart.", "Up to 9 eV, the mean ε₂, smoothed by 0.1 eV, has peaks of 3.8 at 3.3 eV, 5.1 at 4.4 eV, 5.2 at 5.5 eV and 5.0 at 8.6 eV.", "Light of 589 nm lies above the direct gap, so the index there is the real part of a complex one, which we haven't tested and which can change fast with the wavelength. The mean index rises by 0.2328 from 656 to 486 nm, for an Abbe number of 6.7, which doesn't count, since the crystal absorbs at or near those wavelengths.", "Sunlight (AM1.5G) offers 20.0 mA/cm² above the band gap of 1.79 eV, of which a film 500 nm thick on a mirror, with no reflection at its front, absorbs 16.6. With only the radiative loss of a perfect absorber with that gap, a film's efficiency would be 22.7%."]}, "run_times": {"this_property": ["HSE06 single point with band energies (16 atoms, 24 k-points, bands at 8 k-points, spin-polarised): 18 min on 16 vCPUs (Intel Xeon).", "HSE06 single point with band energies (16 atoms, 24 k-points, bands at 8 k-points, spin-polarised): 9.3 min on 32 vCPUs (AMD EPYC).", "PBEsol+U single point, 2 runs (16 atoms, 6 k-points, spin-polarised): 15 to 32 s each on 4 vCPUs (Intel Xeon).", "PBEsol+U search for the lowest filling of the orbitals (16 atoms, 6 k-points, spin-polarised, light settings): 80 s on 4 vCPUs (Intel Xeon).", "r²SCAN+rVV10 single point with independent-particle optics, 2 runs (16 atoms, 84 k-points, spin-polarised): 62 s (1 k-point for the optics, 50 empty bands) and 23 min (110 empty bands, k·p interpolation between the k-points) on 16 vCPUs (Intel Xeon).", "Together these used 16 vCPU-hours."]}}